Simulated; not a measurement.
{"formula": "GaNb3(PO4)6", "space_group": "R3", "property": "band gap under pressure", "method": {"name": "r²SCAN, from cells of slightly less and more volume with the shape and atoms relaxed, at 0 K", "program": "dft", "known_error": "In our tests of r²SCAN on nine mostly stiff crystals without moments, the gap's dE/d ln V was on average 1.0 eV from the measured one and its dE/dP 7 meV per GPa, though a soft crystal's error per GPa can be many times that."}, "notes": ["The remaining notes are on the crystal's structure and ground state.", "In a wide-gap oxide of Ti, V, Nb, Ta, Mo or W, the gap in r²SCAN is typically 0 to 15% below the measured edge of absorption, by our tests."], "caution": "Some of these results are doubtful; see the notes after them.", "structure": {"cell": {"a": 8.607, "c": 22.185}, "sites": [["Ga", "3a", 0, 0, 0.0011], ["Nb", "3a", 0, 0, 0.2181], ["Nb", "3a", 0, 0, 0.4997], ["Nb", "3a", 0, 0, 0.7156], ["P", "9b", 0.0045, 0.726, 0.1054], ["P", "9b", 0.0101, 0.2917, 0.6089], ["O", "9b", 0.0127, 0.1936, 0.2665], ["O", "9b", 0.0191, 0.1938, 0.552], ["O", "9b", 0.0463, 0.8364, 0.7629], ["O", "9b", 0.0541, 0.8468, 0.052], ["O", "9b", 0.1551, 0.682, 0.117], ["O", "9b", 0.1614, 0.6882, 0.8304], ["O", "9b", 0.1718, 0.465, 0.3292], ["O", "9b", 0.182, 0.4631, 0.6169]], "relaxed_in": "r²SCAN", "starting_structure": "a guess, made by putting other elements into another crystal's structure, and relaxing or resizing it with learned potentials"}, "values": {"gap_slope_with_pressure_meV_per_GPa": null, "gap_slope_with_log_volume_eV": null, "least_direct_gap_slope_with_log_volume_eV": null, "hydrostatic_bulk_modulus_GPa": 68.3}, "ground_state": {"method": "r²SCAN", "program": "dft", "energy_above_hull_meV_per_atom": 0, "band_gap_eV": 3.49, "magnetic_order": "none"}, "notes_on_the_results": {"notes": ["With 2% less and more volume (steps of 0.02 in ln V), and the shape and atoms relaxed, the pressure changes by +1.20 and −1.54 GPa, which is a bulk modulus of 68.3 GPa. Each 1% of volume changes a by 0.16% and c by 0.68%.", "The r²SCAN gap changes by +34 meV when squeezed and by −90 meV when stretched. Those make no single slope. The squeezed side alone gives a dE/d ln V of −1.68 eV and the stretched side −4.50, and neither counts as a result.", "The least direct gap changes by +37 meV when squeezed and by −80 meV when stretched. Those make no single slope. The squeezed side alone gives a dE/d ln V of −1.84 eV and the stretched side −4.01, and neither counts as a result."]}, "run_times": {"this_property": ["r²SCAN relaxation in a fixed cell, 7 runs (34 atoms, 98 k-points): from 34 s (5 steps) to 54 s (7 steps) on 16 vCPUs (AMD EPYC), summing to 5.2 min.", "r²SCAN single point with band energies, 3 runs (34 atoms, bands at 32 k-points): from 18 s to 21 s (both of those: 25 k-points) on 16 vCPUs (AMD EPYC), summing to 59 s.", "Together these used 98 vCPU-minutes."]}}